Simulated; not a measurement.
{"formula": "Rb2CePd3F12", "space_group": "R-3m", "property": "spin–orbit splittings at the band edges", "method": {"name": "r²SCAN with spin–orbit coupling", "program": "dft", "known_error": "In our tests on 11 semiconductors with no atom heavier than tellurium, r²SCAN's split-off energies were typically 5% under the measured ones (in Carrier and Wei, arXiv:cond-mat/0403409), while its gaps are usually too narrow, and its spin splittings have had only one test against measurement (Sakano et al., arXiv:1205.3005)."}, "notes": ["The bands, and so the gap, were made self-consistent with spin–orbit coupling, with no atom moved.", "The crystal has an inversion, which with time reversal keeps every level twofold, so no band's spins are split.", "Coordinates of k are in the reciprocal axes of the conventional cell.", "The remaining notes are on the crystal's structure and ground state.", "In our tests on compounds of Rh, Ir, Pd, Pt or Au with oxygen or a halogen, the gap in r²SCAN was typically 30 to 50% narrower than HSE06's, which may itself be too wide."], "values": {"r²SCAN_gap_without_the_coupling_eV": 1.33, "r²SCAN_gap_with_the_coupling_eV": 1.25, "valence_top_at": "zone-boundary point k = (0, 0, 1.5)", "conduction_bottom_at": "near k = (0.31, 0.35, 0.83)", "valence_split_off_energy_eV": 0.28, "valence_spin_splitting_meV": 0, "valence_spin_splitting_coefficient_α_eV_Å": 0, "conduction_spin_splitting_meV": 0, "conduction_spin_splitting_coefficient_α_eV_Å": 0}, "structure": {"cell": {"a": 6.64, "c": 24.83}, "sites": [["Rb", "6c", 0, 0, 0.3762], ["Ce", "3a", 0, 0, 0], ["Pd", "9d", 0.5, 0, 0.5], ["F", "18h", 0.1438, 0.8562, 0.2], ["F", "18h", 0.1591, 0.8409, 0.9542]], "relaxed_in": "r²SCAN", "starting_structure": "a calculated one from the Alexandria database"}, "ground_state": {"method": "r²SCAN", "program": "dft", "energy_above_hull_meV_per_atom": 108, "magnetic_order": "none"}, "notes_on_the_results": {"notes": ["Without the coupling, the valence edge at the zone-boundary point k = (0, 0, 1.5) has three levels within 210 meV. With it, the second pair of levels there lies 90 meV lower than the first, and the third 388 meV lower. That fits one threefold level which the crystal field has split, with a split-off energy of 284 meV, though the levels' orbitals weren't examined.", "Without the coupling, the conduction edge isn't a threefold level that lies clear of the other bands, so it gets no split-off energy."]}, "run_times": {"this_property": ["r²SCAN+SOC single point with band energies (18 atoms, 36 k-points, with a search for the band edges over many further k-points): 18 s on 16 vCPUs (Intel Xeon)."]}}